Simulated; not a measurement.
{"formula": "Pd3PtCu4", "space_group": "P4/mmm", "property": "electric field gradients and quadrupole couplings", "method": {"name": "r²SCAN", "program": "our DFT code", "known_error": "These runs use's own PAW data, which differ from the ground state's."}, "notes": ["The gradients are for atoms at rest. Vzz is the tensor's principal value of largest size. A coupling is the size of eQVzz/h, for the isotope's tabulated quadrupole moment Q (Stone, IAEA, INDC(NDS)-0833, 2021). A site's number counts its element's sites in the structure's order.", "Spin–orbit coupling is left out, which can move the gradients at and beside Pt. In our tests it moved some heavy elements' by next to nothing, and Bi's in Bi₂Se₃ by over half.", "We haven't compared a gradient at Pt with measurement, so the known error doesn't cover it."], "caution": "Some of these results are doubtful; see the notes after them.", "values": {"sites": {"Pd1": {"Vzz_1e21_V_per_m2": 0.0}, "Pd2": {"Vzz_1e21_V_per_m2": -0.11, "asymmetry": 0.0, "isotope": "105Pd", "quadrupole_coupling_size_MHz": 1.81, "highest_NQR_line_MHz": 0.542}, "Pt": {"Vzz_1e21_V_per_m2": 1.72, "asymmetry": 0.0, "Vzz_axis": "along c"}, "Cu1": {"Vzz_1e21_V_per_m2": -0.64, "asymmetry": 0.0, "isotope": "63Cu", "quadrupole_coupling_size_MHz": 3.43, "highest_NQR_line_MHz": 1.71}, "Cu2": {"Vzz_1e21_V_per_m2": -0.68, "asymmetry": 0.0, "isotope": "63Cu", "quadrupole_coupling_size_MHz": 3.59, "highest_NQR_line_MHz": 1.8}}}, "structure": {"cell": {"a": 2.789, "c": 13.69}, "sites": [["Pd", "1a", 0, 0, 0], ["Pd", "2g", 0, 0, 0.2485], ["Pt", "1b", 0, 0, 0.5], ["Cu", "2h", 0.5, 0.5, 0.1243], ["Cu", "2h", 0.5, 0.5, 0.374]], "relaxed_in": "r²SCAN", "starting_structure": "a calculated one from the Alexandria database"}, "ground_state": {"method": "r²SCAN", "program": "our DFT code", "energy_above_hull_meV_per_atom": 16, "magnetic_order": "none"}, "notes_on_the_results": {"notes": ["At Pt, a coarser mesh of k-points changes the gradient by 6%.", "By Löwdin's projections in our DFT code, Pt's d orbitals hold 9.18 electrons, and dxy + dx²−y² − (dxz + dyz)/2 − dz² is −0.15, with z along the axis of Vzz. These counts move charge from anions to cations, so they compare only between sites with like neighbours, and to about 0.03 electron. A positive imbalance makes Vzz more positive, but uneven p orbitals, which aren't counted, often outweigh it.", "At Pd1, Vzz is under 0.005 in size, and is counted as zero.", "The gradient at Pd2 and Pt is what is left of large parts that cancel. In our repeats of gradients over 0.3 × 10²¹ V/m² that passed our other checks, our DFT code's and VASP's sizes differed by over a quarter at 3 of 36 sites of Pd.", "At Pd2, Cu1 and Cu2, a coarser mesh of k-points may change the gradient by up to a quarter, or by 0.04 × 10²¹ V/m² where it is small."]}, "run_times": {"this_property": ["Our DFT code, r²SCAN single point with electric field gradients (8 atoms, 3,528 k-points): 47 s on 4 vCPUs (Intel Xeon).", "Our DFT code, r²SCAN single point with electric field gradients on a coarser k-mesh as a check (8 atoms, 1,734 k-points): 64 s on 4 vCPUs (Intel Xeon).", "Our DFT code, r²SCAN single point (8 atoms, 800 k-points): 37 s on 4 vCPUs (AMD EPYC).", "Together these used 9.9 vCPU-minutes."]}}